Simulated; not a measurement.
{"formula": "CaCu3Sn2", "space_group": "C2/m", "property": "optical response and colour of a metal", "method": {"name": "r²SCAN", "program": "dft", "known_error": "In our tests on 21 metals, its reflectance near 633 nm missed the measured one by 4 percentage points in the median, but by 19 to 28 in copper, TiN and AuAl₂, and in an earlier test by 38 in VN."}, "notes": ["The spectrum is that of independent particles, without local fields or spin–orbit coupling. The free electrons' damping isn't calculated, but taken as 0.1 eV. The transitions between bands are smeared by 0.1 eV, and their lifetimes, which would smooth peaks and dips, are left out.", "A reflectance is a flat surface's at normal incidence, and the colour is that of its mirror reflection in daylight. They and ε are means over polarisations. The film is free-standing and has that mean ε, and the sunlight is AM1.5G. The sphere is far smaller than the wavelength, and a value for a range is a mean over photon energy. The dip is the lowest clear local minimum from 390 to 750 nm, and its place is only rough.", "r²SCAN puts the filled d bands of Cu too high, so any transitions from them begin too low, in a true metal by some tenths of an eV.", "The lowest plasmon is taken as the first energy at which ε₁ rises through zero with an ε₂ under 2, or under 5 if that zero is sharp. The strongest peak of energy loss can lie far higher. Over 8 eV ε₁ often grazes zero, so the plasmon can be many eV wide, and another zero could have counted. Its energy hasn't been tested against measurement."], "values": {"unscreened_plasma_energy_of_free_electrons_eV": 4.42, "least_unscreened_plasma_energy_over_polarisations_eV": 2.93, "polarisation_of_plasmon_and_onset": "in the direction in which the crystal conducts best", "lowest_plasmon_eV": 12.9, "interband_onset_eV": null, "reflectance_percent": {"450 nm": 49, "550 nm": 44, "633 nm": 51, "650 nm": 53}, "permittivity_at_633_nm": {"ε1": -2.6, "ε2": 13}, "dip_in_reflectance": {"wavelength_nm": 560, "reflectance_percent": 44}, "interband_ε2": {"0.5 eV": 65, "0.75 eV": 32, "1 eV": 23, "1.25 eV": 18, "1.5 eV": 17, "2 eV": 12, "3 eV": 12, "5 eV": 5.6}, "plasmonic_quality_−ε1/ε2_at_633_nm": 0.21, "colour_CIELAB": {"L*": 73, "a*": 4, "b*": -2, "C*": 5}, "sunlight_absorbed_by_an_opaque_piece_percent": 42, "daylight_through_a_10_nm_film_percent": 33, "width_of_hyperbolic_range_eV": 0.0, "absorption_of_a_small_sphere_in_water_um2_per_um3": {"400 to 700 nm": 19, "700 to 1350 nm": 6.6}, "mean_interband_ε2_from_800_to_2500_nm": 27}, "structure": {"cell": {"a": 16.482, "b": 4.31, "c": 7.502, "beta": 115.78}, "sites": [["Ca", "4i", 0.1507, 0, 0.0969], ["Cu", "4i", 0.0129, 0, 0.6693], ["Cu", "4i", 0.3003, 0, 0.5301], ["Cu", "4i", 0.4156, 0, 0.3803], ["Sn", "4i", 0.1814, 0, 0.6698], ["Sn", "4i", 0.4706, 0, 0.7875]], "relaxed_in": "r²SCAN", "starting_structure": "a calculated one from the Alexandria database"}, "ground_state": {"method": "r²SCAN", "program": "dft", "energy_above_hull_meV_per_atom": 70, "magnetic_order": "none"}, "notes_on_the_results": {"notes": ["The free electrons' plasma energy is 4.42 eV (5.9 along b, 3.9 at 12° from a and 2.9 at 38° from c). The plasmon is given for light polarised in the direction in which the crystal conducts best. That polarisation's ε₁ first rises through zero at 2.19 eV, but with an ε₂ of 7.7 that is too damped to count as a plasmon. The lowest zero that is sharp, or has little loss, is the plasmon at 12.90 eV.", "Up to 8 eV, the mean ε₂ of the transitions between bands has a local peak of 15 at 2.6 eV. For light polarised in the direction in which the crystal conducts best, the ε₂ of the transitions between bands is already over 1 at 0.3 eV, the lowest energy that is looked at, so no onset is given. A clear window, in which it stays under 1 just above the plasmon, is looked for only where the plasmon lies under 5 eV.", "At 633 nm, by axis, ε is −4.6 + 7.9i along b, −4.6 + 18i at 14° from c and 1.4 + 12i at 12° from a. Depending on the polarisation, the reflectance runs from 43 to 57%, a contrast of 14 points.", "Between 0.5 and 5 eV, a small sphere of it in water absorbs with its most prominent peak at 2.04 eV, where its cross-section for each volume is 19 μm² per μm³ and ε is −2.9 + 7.4i for the polarisation that absorbs most. By 5 eV that cross-section has risen further, to 94. The sphere's plasmon needs ε₁ near −3.5 and a small ε₂.", "From 2.59 eV to 3.35 eV, ε₁ is negative for one polarisation and positive for another, and that is the widest of several such stretches. But to count as hyperbolic it has to be larger in size than ε₂ in both, and no such range is 0.05 eV wide. Within that stretch it comes nearest at 2.91 eV, where ε is −2.1 + 13i at 13° from c and 1.8 + 11i along b."]}, "run_times": {"this_property": ["r²SCAN single point with independent-particle optics (12 atoms, 240 k-points, 60-point k-mesh for the optics, 176 bands, k·p interpolation between the k-points): 50 s on 16 vCPUs (Intel Xeon)."]}}